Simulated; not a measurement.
{"material": "amorphous Zr₈₀Mg₁₂Sr₈ oxynitride with 6% N", "nominal_atomic_percent": {"Mg": 4.37, "N": 3.82, "O": 59.79, "Sr": 2.91, "Zr": 29.12}, "how_its_cells_were_made": "The learned potential PET-MAD-S 1.6 cooled 6 melts of about 102 atoms (starting temperature 3700 to 4400 K) at 87 to 730 K/ps, with its pressure corrected to DFT's, to 45% of their starting temperature, and then to 300 K in a few ps. VASP, in r²SCAN+rVV10 without spin, then relaxed each glass's atoms and volume at 0 K. Springs kept the hot anions from pairing. So fast a quench leaves more disorder than a real glass has, and the composition may really crystallise or unmix.", "cells": 6, "density": {"method": "The volume that VASP's r²SCAN+rVV10 gave after the learned potential's quench.", "known_error": "It was 4% from the measured density (root mean square) in 45 oxide glasses and dense films.", "g_per_cm3": 5.28}, "thermal_conductivity": {"method": "Calculated by the harmonic theory of Allen and Feldman, in r²SCAN+rVV10 without spin, by our plane-wave PAW DFT code. That relaxed each cell's atoms again at its volume, to 0.003 eV/Å, and found its force constants by perturbation theory, at 500 eV and Γ. They were interpolated to 4×4×4 wavevectors, with the long-ranged forces of the Born charges. A mode's diffusivity sums its couplings to the others by the heat flux, and we gave that sum's delta function a Gaussian's standard deviation of 1.1 to 1.2 meV, which is four spacings of the lower half of the modes. The modes have Bose–Einstein statistics, and the structure is frozen at every temperature. Anharmonicity, the long free paths of sound waves, any electrons' heat and a film's interfaces are left out.", "known_error": "It usually reads low, and it failed its check on films. For about 55 bulk oxide glasses at room temperature, it gave a median 0.8 of the measured value, and 0.65 to 1.1 for eight in ten. About a quarter of those were measured as diffusivities, which we multiplied by our own heat capacities. For 19 oxide and nitride films the median was 0.8 too, but that range was 0.5 to 1.6, and it predicted the changes between one laboratory's films no better than assuming none. In–Zn and In–Ga–Zn oxides read 0.45 to 0.75, and no oxide of Hf or Zr could be checked. Other temperatures are nearly unchecked, and the cold values can be much lower still, as Si₃N₄'s was at 100 K.", "numerical_tests": "In tests on three to fourteen oxide cells each, other k-points, a higher cutoff or HSE06 moved the value at 300 K by under 2%. Twice the atoms moved Al₂O₃'s by 2%, and SiO₂'s by −1 ± 8%. VASP's force constants, with our own sum, agreed within 3% in two cells.", "cautions": ["Some of these results are doubtful; see the notes after them."], "at_300_k_w_per_m_k": 0.993, "its_standard_error_over_the_cells": 0.02, "by_cell_at_300_k_w_per_m_k": {"1": 0.966, "2": 0.977, "3": 1.06, "4": 0.986, "5": 1.02, "6": 0.952}, "thermal_diffusivity_at_300_k_mm2_per_s": 0.398, "by_temperature_w_per_m_k": {"100 K": 0.48, "150 K": 0.683, "200 K": 0.826, "250 K": 0.925, "300 K": 0.993, "400 K": 1.08, "500 K": 1.12, "600 K": 1.15}, "notes_on_the_results": {"cautions": ["In cell 2, some interpolated modes away from Γ are imaginary, and are left out."]}}, "minimum_thermal_conductivity": {"method": "Cahill and Pohl's formula, for comparison, with the speeds of sound from Voigt's averages of VASP's r²SCAN+rVV10 elastic constants. For those a learned potential proposed how the ions follow a strain.", "known_error": "For about 75 oxides and nitrides, the value at 300 K was a median 1.0 times the measured one, and 0.7 to 1.6 for eight in ten. Such cells' Young's moduli average about a fifth under the measured ones, so the speeds are probably a tenth low.", "longitudinal_and_transverse_speeds_km_per_s": [5.96, 3.07], "at_300_k_w_per_m_k": 1.1, "at_high_temperature_w_per_m_k": 1.2}, "thermodynamics": {"method": "Our harmonic sums over the same r²SCAN+rVV10 modes of our DFT code, at constant volume.", "known_error": "They weren't checked against measurements. They leave out anharmonicity, expansion, the glass transition and the configurational entropy.", "heat_capacity_j_per_g_k": {"100 K": 0.182, "150 K": 0.288, "200 K": 0.37, "250 K": 0.429, "300 K": 0.472, "400 K": 0.525, "500 K": 0.555, "600 K": 0.573}, "vibrational_entropy_at_300_k_j_per_k_and_mole_of_atoms": 19.1, "zero_point_energy_mev_per_atom": 67.2}, "vibrations": {"method": "Our sums over the same harmonic r²SCAN+rVV10 modes and Allen–Feldman diffusivities of our DFT code, with the cells pooled. A participation ratio is 1 where all atoms share a mode's energy equally.", "known_error": "They weren't checked against measurements. In four cells of various glasses, VASP's wavenumbers agreed within about 5 cm⁻¹ (root mean square). So small a cell describes the lowest band poorly, and overstates a localised mode's participation ratio.", "columns": ["per cent of the modes", "their mean diffusivity in mm²/s", "per cent of the conductivity at 300 K", "their mean participation ratio at Γ", "per cent of the infrared intensity at Γ, by the Born charges of every cell"], "by_wavenumber_per_cm": {"0 to 50": [1.1, 1.199, 4.5, 0.13, 0.2], "50 to 100": [5.4, 0.653, 11.5, 0.25, 0.9], "100 to 150": [8.8, 0.517, 14.6, 0.3, 1.8], "150 to 200": [9.1, 0.457, 13.0, 0.37, 3.9], "200 to 250": [9.1, 0.412, 11.3, 0.42, 6.8], "250 to 300": [8.8, 0.373, 9.4, 0.45, 12.5], "300 to 350": [8.4, 0.339, 7.7, 0.43, 15.8], "350 to 400": [8.3, 0.327, 6.9, 0.41, 15.0], "400 to 450": [7.9, 0.319, 5.9, 0.39, 13.1], "450 to 500": [7.7, 0.306, 5.1, 0.36, 11.3], "500 to 550": [7.0, 0.281, 3.9, 0.34, 7.3], "550 to 600": [5.6, 0.25, 2.5, 0.29, 5.7], "600 to 650": [3.5, 0.192, 1.1, 0.26, 1.7], "650 to 700": [3.5, 0.246, 1.3, 0.27, 1.3], "700 to 750": [3.4, 0.243, 1.1, 0.21, 1.3], "750 to 800": [1.9, 0.141, 0.3, 0.11, 0.8], "800 to 850": [0.3, 0.099, 0.0, 0.03, 0.5], "850 to 900": [0.1, 0.034, 0.0, 0.02, 0.1]}}, "dielectric_response": {"method": "Perturbation theory in r²SCAN+rVV10 by our DFT code, on a shifted 2×2×2 mesh, with the ions' part from the harmonic modes at Γ. One soft mode can dominate that part in a cell, so these are medians over every cell.", "known_error": "These weren't themselves checked against measurements. In 356 oxide cells both constants were a median 2% above those of a method in VASP, whose static constant erred by about 25% against measured oxides. That one was 1.6 to 1.8 times too high for five of nine films with much La or Zr, and only 0.4 to 0.6 of the four highest measured constants, those of Nb₂O₅, SrTa₂O₆, LaLuO₃ and a bismuth borate.", "electronic_dielectric_constant": 4.63, "static_dielectric_constant": 23.2, "mean_born_charges_e": {"Mg": 2.15, "N": -3.14, "O": -2.53, "Sr": 2.68, "Zr": 5.01}}, "notes_on_the_results": {"remarks": ["1 of the 6 melts showed Bragg peaks at first, and ended amorphous only when cooled again, faster."]}, "run_times": ["r²SCAN+rVV10 relaxation, perturbation theory with a field and Allen–Feldman sums in our DFT code, 6 runs (99 to 104 atoms): 558 to 729 s each on 16 vCPUs (AMD EPYC)."]}